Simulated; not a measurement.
{"formula": "CaLa2Pt4Ga3", "space_group": "P-4m2", "property": "relaxed structure and formation energy", "method": {"name": "r²SCAN", "program": "our DFT code", "known_error": "On alloys and other crystals with few anions or none in our tests, it missed measured formation enthalpies by 0.05 eV per atom and volumes by 1.5% on average. Its competing phases and elements may have used any of our builds. Put on one zero, their energies agreed within 0.13 meV per atom in nine of ten, but about one magnetic run in fifty ended in another state."}, "notes": ["A learned potential took the relaxation's first steps, and DFT finished it. No distortion of lower symmetry was looked for, except any that an order of spins or orbitals brings, so the crystal may be unstable against one.", "The values with spin–orbit coupling rest on a further run, with no atom moved. All the others leave it out. In our tests on six compounds, our DFT code and VASP differed by 0.01 eV per atom on average in the coupling's effect on the formation energy.", "The hull is built from a list of measured and predicted phases of these elements, in the same method. Most of those were relaxed by a learned potential and then loosely by DFT, which in a few left the potential's cell as it was.", "In our tests the cohesive energies of 22 transition metals missed by 0.4 eV per atom on average, and a compound carries its elements' errors in proportion.", "The states at the Fermi level are averaged over about 0.1 eV.", "A label such as Pt1 counts that element's sites, in the structure's order.", "Our list of phases has no other structure of this formula, so none was compared."], "structure": {"cell": {"a": 4.293, "c": 11.316}, "sites": [["Ca", "1a", 0, 0, 0], ["La", "2g", 0, 0.5, 0.2697], ["Pt", "1c", 0.5, 0.5, 0.5], ["Pt", "1d", 0, 0, 0.5], ["Pt", "2g", 0, 0.5, 0.8407], ["Ga", "1b", 0.5, 0.5, 0], ["Ga", "2g", 0, 0.5, 0.6185]], "relaxed_in": "r²SCAN", "before_relaxation": {"source": "a calculated one from the Alexandria database", "space_group": "P-4m2", "cell": {"a": 4.26, "c": 11.653}, "sites": [["Ca", "1a", 0, 0, 0], ["La", "2g", 0, 0.5, 0.269], ["Pt", "1c", 0.5, 0.5, 0.5], ["Pt", "1d", 0, 0, 0.5], ["Pt", "2g", 0, 0.5, 0.8391], ["Ga", "1b", 0.5, 0.5, 0], ["Ga", "2g", 0, 0.5, 0.6213]]}}, "values": {"formation_energy_eV_per_atom": -1.012, "energy_above_hull_meV_per_atom": 91, "cohesive_energy_eV_per_atom": 5.13, "band_gap_eV": 0.0, "states_at_fermi_level_per_eV_per_atom": 0.66, "unenhanced_sommerfeld_coefficient_mJ_per_K2_per_mol_of_atoms": 1.55, "density_g_per_cm3": 10.41, "volume_Å3_per_atom": 20.86, "magnetic_order": "none", "formation_energy_with_spin_orbit_eV_per_atom": -0.989, "band_gap_with_spin_orbit_eV": 0.0, "states_at_fermi_level_with_spin_orbit_per_eV_per_atom": 0.64, "dimensions_of_bonding": 3, "is_polar": false, "nearest_neighbours_Å": {"Pt–Ga": 2.51, "Ca–Pt": 2.8, "La–Pt": 3.28}, "neighbours": {"Ca": "4 Pt at 2.80 Å, 4 Ga at 3.04 Å and 4 La at 3.73 Å [distorted cuboctahedron]", "La": "8 Pt (4 at 3.28 and 4 at 3.38 Å), 6 Ga (4 at 3.29 and 2 at 3.73 Å) and 2 Ca at 3.73 Å", "Pt1 and Pt2": "4 Ga at 2.53 Å, 4 Pt at 3.04 Å and 4 La at 3.38 Å [distorted cuboctahedron]", "Pt3": "3 Ga (1 at 2.51 and 2 at 2.80 Å), 2 Ca at 2.80 Å and 4 La at 3.28 Å", "Ga1": "4 Pt at 2.80 Å, 4 Ca at 3.04 Å and 4 La at 3.73 Å [distorted cuboctahedron]", "Ga2": "5 Pt (1 at 2.51 and 4 at 2.53 Å) and 4 La at 3.29 Å"}, "lowest_mixture_of_other_formulas": [{"formula": "La2Pt3Ga2", "space_group": "Cmcm", "share_of_atoms": 0.35, "formation_energy_eV_per_atom": -1.138, "structure_is_from": "Alexandria"}, {"formula": "La3Pt4Ga4", "space_group": "Immm", "share_of_atoms": 0.275, "formation_energy_eV_per_atom": -1.119, "structure_is_by_analogy": true}, {"formula": "Ca2Pt2Ga", "space_group": "C2/c", "share_of_atoms": 0.25, "formation_energy_eV_per_atom": -1.052, "structure_is_from": "the Materials Project"}, {"formula": "LaPt2Ga2", "space_group": "P4/nmm", "share_of_atoms": 0.125, "formation_energy_eV_per_atom": -1.074, "structure_is_by_analogy": true}], "energy_above_that_mixture_meV_per_atom": 91}, "notes_on_the_results": {"notes": ["The formation energy is relative to fcc Ca, double hcp La, fcc Pt and α-Ga.", "No lower state came from starting with parallel or opposed spins."]}, "run_times": {"relaxation_and_ground_state": ["The learned potential PET-MAD, first guess at the structure, which DFT may not use (10 atoms): 10 s on 4 vCPUs (AMD EPYC).", "Our DFT code, r²SCAN single point, 8 runs: from 15 s (10 atoms, 144 k-points, light settings) to 82 s (20 atoms, 72 k-points, spin-polarised, light settings) on 4 vCPUs (Intel Xeon), summing to 5.2 min.", "Our DFT code, r²SCAN single point, 2 runs (20 atoms, 72 k-points, spin-polarised, light settings): 33 to 54 s each on 16 vCPUs (Intel Xeon).", "Our DFT code, r²SCAN relaxation, 2 runs (10 atoms): 11 s (384 k-points, 4 steps) and 14 s (196 k-points, 5 steps) on 16 vCPUs (Intel Xeon).", "Our DFT code, r²SCAN single point with band energies (10 atoms, 256 k-points, bands at 121 k-points): 10 s on 16 vCPUs (AMD EPYC).", "Our DFT code, r²SCAN single point with density of states (10 atoms, 147 k-points, 1,176-point k-mesh for the density of states): 28 s on 16 vCPUs (Intel Xeon).", "Our DFT code, r²SCAN+SOC single point with density of states (10 atoms, 147 k-points, 1,176-point k-mesh for the density of states): 76 s on 16 vCPUs (Intel Xeon).", "Together these used 82 vCPU-minutes."]}}